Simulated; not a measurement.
{"formula": "Ba6TlSb2I3", "space_group": "C2/m", "property": "electric field gradients and quadrupole couplings", "method": {"name": "r²SCAN+rVV10", "program": "dft", "known_error": "In our tests on 74 crystals, none a known magnet or with a U, 83 quadrupole couplings lay typically 10% from the measured ones, but small ones can be far off, and in four salts with nearly degenerate d orbitals Fe's Mössbauer splittings were mostly 1.6 to 3 times too large."}, "notes": ["The gradients are for atoms at rest. Vzz is the tensor's principal value of largest size. A coupling is the size of eQVzz/h, for the isotope's tabulated quadrupole moment Q (Stone, IAEA, INDC(NDS)-0833, 2021). A site's number counts its element's sites in the structure's order.", "Spin–orbit coupling is left out, which can move the gradients at and beside Tl, Sb and I. In our tests it moved some heavy elements' by next to nothing, and Bi's in Bi₂Se₃ by over half.", "We haven't compared a gradient at Tl with measurement, so the known error doesn't cover it.", "The gradients are those of the magnetic state, whose order, uneven filling of the orbitals or slight distortion can give a site a gradient or an asymmetry that the structure's symmetry forbids. Where it makes a site's atoms differ, the largest is given. An NQR line leaves out the hyperfine field of that order, which would split it.", "The remaining notes are on the crystal's structure and ground state.", "r²SCAN+rVV10 can choose the wrong magnetic order, or give one to a crystal that really has none."], "caution": "The crystal's structure or ground state is in some doubt; see the notes after the results.", "structure": {"cell": {"a": 22.061, "b": 4.97, "c": 10.215, "beta": 104.31}, "sites": [["Ba", "4i", 0.1613, 0, 0.0995], ["Ba", "4i", 0.1745, 0, 0.566], ["Ba", "4i", 0.4955, 0, 0.7573], ["Tl", "2a", 0, 0, 0], ["Sb", "4i", 0.3354, 0, 0.6682], ["I", "2c", 0, 0, 0.5], ["I", "4i", 0.331, 0, 0.1676]], "relaxed_in": "r²SCAN+rVV10", "starting_structure": "a calculated one from the Alexandria database"}, "values": {"sites": {"Ba1": {"Vzz_1e21_V_per_m2": 3.65, "asymmetry": 0.06, "isotope": "137Ba", "quadrupole_coupling_size_MHz": 20.8, "highest_NQR_line_MHz": 10.4}, "Ba2": {"Vzz_1e21_V_per_m2": 3.63, "asymmetry": 0.04, "isotope": "137Ba", "quadrupole_coupling_size_MHz": 20.7, "highest_NQR_line_MHz": 10.3}, "Ba3": {"Vzz_1e21_V_per_m2": 3.55, "asymmetry": 0.59, "isotope": "137Ba", "quadrupole_coupling_size_MHz": 20.3, "highest_NQR_line_MHz": 10.7}, "Tl": {"Vzz_1e21_V_per_m2": -53.5, "asymmetry": 0.19}, "Sb": {"Vzz_1e21_V_per_m2": 4.28, "asymmetry": 0.51, "isotope": "121Sb", "quadrupole_coupling_size_MHz": 56.3, "highest_NQR_line_MHz": 16.1}, "I1": {"Vzz_1e21_V_per_m2": -4.35, "asymmetry": 0.4, "Vzz_axis": "at 48° to its shortest bond (to Ba)", "isotope": "127I", "quadrupole_coupling_size_MHz": 72.4, "highest_NQR_line_MHz": 21.1}, "I2": {"Vzz_1e21_V_per_m2": -3.19, "asymmetry": 0.6, "Vzz_axis": "at 43° to its shortest bond (to Ba)", "isotope": "127I", "quadrupole_coupling_size_MHz": 53.0, "highest_NQR_line_MHz": 15.0}}}, "ground_state": {"method": "r²SCAN+rVV10", "program": "dft", "energy_above_hull_meV_per_atom": 41, "magnetic_order": "antiferromagnetic"}, "notes_on_the_results": {"notes": ["By Löwdin's projections, I1's p orbital along the axis of Vzz holds 1.77 electrons, and the two across it 1.78 each on average; I2's p orbital along the axis of Vzz holds 1.77 electrons, and the two across it 1.78 each on average. These counts move charge from anions to cations, so they compare only between sites with like neighbours, and to about 0.03 electron. In our tests an imbalance of under 0.2 electron followed the gradient poorly.", "The remaining notes are on the crystal's structure and ground state.", "The ground state's band edges weren't searched for again with spin–orbit coupling, so its gap with that may be too wide.", "In r²SCAN+rVV10, a gap as narrow as this crystal's is often half the real one, or less."]}, "run_times": {"this_property": ["r²SCAN+rVV10 single point with electric field gradients (24 atoms, 48 k-points, spin-polarised): 15 min on 16 vCPUs (Intel Xeon).", "r²SCAN+rVV10 single point (24 atoms, 48 k-points, spin-polarised): 2.6 min on 16 vCPUs (AMD EPYC).", "Together these used 4.7 vCPU-hours."]}}